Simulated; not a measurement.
{"formula": "BaGaB4O8(OH)·H2O", "space_group": "P-1", "property": "elastic stiffness", "method": {"name": "r²SCAN, from the stresses under strains of about 1% with the atoms relaxed, at 0 K", "program": "dft", "known_error": "In our tests of r²SCAN on semiconductors and insulators without moments, the bulk modulus was typically 6% from the measured one (167 crystals), and the shear modulus 4%, mostly too high (57)."}, "notes": ["The constants are the independent ones, in Voigt's notation, with x along a and y in the plane of a and b.", "The first three moduli are a polycrystal's, as Hill's means of Reuss's and Voigt's bounds, and they give the sound speeds and the Debye temperature. The hydrostatic bulk modulus is a single crystal's, in the limit of zero pressure. The minimum conductivity is Cahill's estimate of what vibrations alone would carry in the same solid fully disordered, at high temperature, and isn't the crystal's.", "An elastically stable crystal can still have unstable vibrations.", "The remaining notes are on the crystal's structure and ground state.", "The gap in r²SCAN is typically 20 to 30% too narrow, by our tests."], "caution": "Some of these results are doubtful; see the notes after them.", "values": {"bulk_modulus_GPa": 60.7, "shear_modulus_GPa": 24.3, "young_modulus_GPa": 64.3, "poisson_ratio": 0.32, "elastically_stable": true, "elastic_constants_GPa": {"C11": 118, "C12": 40.1, "C13": 23.4, "C22": 138, "C23": 45.1, "C33": 101, "C44": 29.2, "C55": 8.2, "C66": 29.3, "C14": -6.3, "C15": -0.5, "C16": -1.0, "C24": -21.4, "C25": 0.0, "C26": 3.1, "C34": -4.1, "C35": 5.6, "C36": 2.2, "C45": 3.1, "C46": -0.9, "C56": -2.5}, "density_g_per_cm3": 3.35, "hydrostatic_bulk_modulus_GPa": 57.6, "bulk_modulus_bounds_GPa": [57.6, 63.8], "shear_modulus_bounds_GPa": [18.8, 29.9], "universal_anisotropy_index": 3.1, "bulk_over_shear_modulus": 2.49, "young_moduli_along_x_y_z_GPa": [104, 98.3, 81.2], "linear_compressibilities_along_x_y_z_per_TPa": [5.93, 4.09, 7.37], "longitudinal_sound_speed_km_per_s": 5.27, "transverse_sound_speed_km_per_s": 2.69, "mean_sound_speed_km_per_s": 3.02, "debye_temperature_K": 407, "minimum_lattice_thermal_conductivity_W_per_m_K": 1.2}, "structure": {"cell": {"a": 7.092, "b": 7.143, "c": 9.865, "alpha": 106.91, "beta": 91.11, "gamma": 119.21}, "sites": [["Ba", "2i", 0.0793, 0.2934, 0.2065], ["Ga", "2i", 0.3918, 0.9098, 0.1184], ["H", "2i", 0.1416, 0.3301, 0.5282], ["H", "2i", 0.152, 0.1066, 0.4706], ["H", "2i", 0.3786, 0.8253, 0.4042], ["B", "2i", 0.0632, 0.2513, 0.8556], ["B", "2i", 0.2993, 0.6002, 0.7941], ["B", "2i", 0.3741, 0.7619, 0.5902], ["B", "2i", 0.4421, 0.3664, 0.8454], ["O", "2i", 0.0893, 0.4311, 0.8208], ["O", "2i", 0.086, 0.1856, 0.446], ["O", "2i", 0.118, 0.8904, 0.1025], ["O", "2i", 0.2333, 0.2043, 0.856], ["O", "2i", 0.2471, 0.5945, 0.6471], ["O", "2i", 0.3164, 0.6969, 0.4422], ["O", "2i", 0.3664, 0.8247, 0.8987], ["O", "2i", 0.379, 0.6433, 0.1197], ["O", "2i", 0.4613, 0.028, 0.3281], ["O", "2i", 0.47, 0.5428, 0.8034]], "relaxed_in": "r²SCAN", "starting_structure": "a measured one from the Crystallography Open Database"}, "ground_state": {"method": "r²SCAN", "program": "dft", "energy_above_hull_meV_per_atom": 1, "magnetic_order": "none"}, "notes_on_the_results": {"notes": ["The crystal is so anisotropic that its polycrystal's shear modulus, and what follows from that, is only a rough guide."]}, "run_times": {"this_property": ["r²SCAN relaxation in a fixed cell for the elastic constants, 13 runs (38 atoms, 48 k-points): from 25 s (4 steps) to 49 s (8 steps) on 16 vCPUs (AMD EPYC), summing to 8.3 min."]}}